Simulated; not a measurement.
{"formula": "CoTiF6", "space_group": "R-3", "property": "electric field gradients and quadrupole couplings", "method": {"name": "r²SCAN+U (U = 2.3 eV on Co and 1.4 eV on Ti)", "program": "dft", "known_error": "In our tests on 74 crystals, none a known magnet or with a U, 83 quadrupole couplings lay typically 10% from the measured ones, but small ones can be far off, and in four salts with nearly degenerate d orbitals Fe's Mössbauer splittings were mostly 1.6 to 3 times too large."}, "notes": ["The gradients are for atoms at rest. Vzz is the tensor's principal value of largest size. A coupling is the size of eQVzz/h, for the isotope's tabulated quadrupole moment Q (Stone, IAEA, INDC(NDS)-0833, 2021).", "The gradients are those of the magnetic state, whose order, uneven filling of the orbitals or slight distortion can give a site a gradient or an asymmetry that the structure's symmetry forbids. Where it makes a site's atoms differ, the largest is given. An NQR line leaves out the hyperfine field of that order, which would split it.", "The remaining notes are on the crystal's structure and ground state.", "In our tests on five chlorides and bromides, the gap in r²SCAN with a U was up to 1.5 eV too narrow. We have tested no fluoride, whose gap may be several eV too narrow.", "r²SCAN+U can choose the wrong magnetic order, or give one to a crystal that really has none."], "caution": "The crystal's structure or ground state is in some doubt; see the notes after the results.", "structure": {"cell": {"a": 5.193, "c": 13.442}, "sites": [["Co", "3a", 0, 0, 0], ["Ti", "3b", 0, 0, 0.5], ["F", "18f", 0.0161, 0.4011, 0.2472]], "relaxed_in": "r²SCAN+U (U = 2.3 eV on Co and 1.4 eV on Ti)", "starting_structure": "a calculated one, made by putting other elements into a structure from the Materials Project or the Crystallography Open Database and relaxing it with the learned potential PET-OMat"}, "values": {"sites": {"Co": {"Vzz_1e21_V_per_m2": 9.03, "asymmetry": 0.0, "Vzz_axis": "along c", "isotope": "59Co", "quadrupole_coupling_size_MHz": 91.7, "highest_NQR_line_MHz": 19.7}, "Ti": {"Vzz_1e21_V_per_m2": -0.26, "asymmetry": 0.03, "isotope": "49Ti", "quadrupole_coupling_size_MHz": 1.56, "highest_NQR_line_MHz": 0.335}, "F": {"Vzz_1e21_V_per_m2": 8.73, "asymmetry": 0.12}}}, "ground_state": {"method": "r²SCAN+U", "program": "dft", "energy_above_hull_meV_per_atom": 0, "magnetic_order": "antiferromagnetic"}, "notes_on_the_results": {"notes": ["By Löwdin's projections, Co's d orbitals hold 7.15 electrons, and dxy + dx²−y² − (dxz + dyz)/2 − dz² is +0.34, with z along the axis of Vzz. These counts move charge from anions to cations, so they compare only between sites with like neighbours, and to about 0.03 electron. A positive imbalance makes Vzz more positive, but uneven p orbitals, which aren't counted, often outweigh it.", "The remaining notes are on the crystal's structure and ground state.", "The electrons with a U may settle in several states, and this is the lowest that a search found in this cell."]}, "run_times": {"this_property": ["r²SCAN+U single point with electric field gradients (16 atoms, 256 k-points, spin-polarised): 28 s on 16 vCPUs (AMD EPYC).", "r²SCAN+U single point (16 atoms, 256 k-points, spin-polarised): 28 s on 16 vCPUs (AMD EPYC).", "Together these used 15 vCPU-minutes."]}}